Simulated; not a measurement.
{"formula": "ScRhSn", "space_group": "P6_3/mmc", "property": "electric field gradients and quadrupole couplings", "method": {"name": "r²SCAN", "program": "dft", "known_error": "In our tests on 74 crystals, 83 quadrupole couplings of various elements lay typically 10% from the measured ones, and within 25% four times in five, though small ones can be far off."}, "notes": ["Spin–orbit coupling is left out, which can move the gradients at and beside Sn. In our tests it moved some heavy elements' by next to nothing, and Bi's in Bi₂Se₃ by over half."], "caution": "Some of these results are doubtful; see the notes after them.", "values": {"sites": null}, "structure": {"cell": {"a": 4.594, "c": 6.064}, "sites": [["Sc", "2a", 0, 0, 0], ["Rh", "2c", "1/3", "2/3", 0.25], ["Sn", "2d", "1/3", "2/3", 0.75]], "relaxed_in": "r²SCAN", "starting_structure": "a calculated one from the Alexandria database"}, "ground_state": {"method": "r²SCAN", "program": "dft", "energy_above_hull_meV_per_atom": 38, "magnetic_order": "none"}, "notes_on_the_results": {"notes": ["The gradients are for atoms at rest. Vzz is the tensor's principal value of largest size, in 10²¹ V/m², and η its asymmetry. C_Q is the size of eQVzz/h, for ⁴⁵Sc, which has spin 7/2 and Q = −220 mb (Stone, IAEA, INDC(NDS)-0833, 2021). None is given as a value, since a gradient at Sc didn't settle.", "The gradient at Sc didn't settle, since its Vzz of about +0.18 changes by 0.06 on a coarser mesh of k-points.", "Vzz at other sites: Rh +12.3, Sn +26.0.", "At another element's site that isn't called unsure, a coarser mesh of k-points may change the gradient by up to a quarter, or by 0.04 × 10²¹ V/m² where it is small.", "The remaining notes are on the crystal's structure and ground state.", "Another structure of this formula, one built by analogy with a form of LuRhSn, in space group P-62m, lies 38 meV per atom below the crystal."]}, "run_times": {"this_property": ["r²SCAN single point with electric field gradients (6 atoms, 4,536 k-points): 9 s on 16 vCPUs (Intel Xeon).", "r²SCAN single point with electric field gradients (6 atoms, 2,156 k-points): 16 s on 4 vCPUs (AMD EPYC).", "Together these used 3.5 vCPU-minutes."]}}